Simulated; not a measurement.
{"formula": "LuRuH4", "space_group": "Ama2", "property": "electric field gradients and quadrupole couplings", "method": {"name": "r²SCAN", "program": "dft", "known_error": "In our tests on 74 crystals, 83 quadrupole couplings of various elements lay typically 10% from the measured ones, and within 25% four times in five, though small ones can be far off."}, "notes": ["The gradients are for atoms at rest. Vzz is the tensor's principal value of largest size. A coupling is the size of eQVzz/h, for the isotope's tabulated quadrupole moment Q (Stone, IAEA, INDC(NDS)-0833, 2021). A site's number counts its element's sites in the structure's order.", "Spin–orbit coupling is left out, which can move the gradients at and beside Lu. In our tests it moved some heavy elements' by next to nothing, and Bi's in Bi₂Se₃ by over half.", "Our tests had no ²H."], "caution": "Some of these results are doubtful; see the notes after them.", "values": {"sites": {"Lu": {"Vzz_1e21_V_per_m2": 6.12, "asymmetry": 1.0, "isotope": "175Lu", "quadrupole_coupling_size_MHz": 517, "highest_NQR_line_MHz": 98.9}, "Ru": {"Vzz_1e21_V_per_m2": 2.51, "asymmetry": 0.03, "isotope": "101Ru", "quadrupole_coupling_size_MHz": 28.0, "highest_NQR_line_MHz": 8.38}, "H1": {"Vzz_1e21_V_per_m2": 0.87, "asymmetry": 0.4, "Vzz_axis": "at 25° to its shortest bond (to Ru)", "isotope": "2H", "quadrupole_coupling_size_MHz": 0.06, "highest_NQR_line_MHz": 0.051}, "H2": {"Vzz_1e21_V_per_m2": -0.4, "asymmetry": 0.77, "Vzz_axis": "along b", "isotope": "2H", "quadrupole_coupling_size_MHz": 0.027, "highest_NQR_line_MHz": 0.026}, "H3": {"Vzz_1e21_V_per_m2": 0.9, "asymmetry": 0.17, "Vzz_axis": "towards a neighbouring Ru", "isotope": "2H", "quadrupole_coupling_size_MHz": 0.062, "highest_NQR_line_MHz": 0.049}}}, "structure": {"cell": {"a": 4.603, "b": 11.391, "c": 3.883}, "sites": [["Lu", "4b", 0.25, 0.1334, 0], ["Ru", "4b", 0.25, 0.4068, -0.007], ["H", "4a", 0, 0, 0.6819], ["H", "4b", 0.25, 0.4027, 0.5392], ["H", "8c", 0.01, 0.1946, 0.4807]], "relaxed_in": "r²SCAN", "starting_structure": "a guess, made by putting other elements into another crystal's structure, and relaxing or resizing it with learned potentials"}, "ground_state": {"method": "r²SCAN", "program": "dft", "energy_above_hull_meV_per_atom": 0, "magnetic_order": "none"}, "notes_on_the_results": {"notes": ["At Lu and Ru, a coarser mesh of k-points may change the gradient by up to a quarter, or by 0.04 × 10²¹ V/m² where it is small.", "Where the asymmetry is near 1, Vzz's sign and axis say little."]}, "run_times": {"this_property": ["r²SCAN single point with electric field gradients (12 atoms, 1,920 k-points): 32 s on 16 vCPUs (Intel Xeon).", "r²SCAN single point with electric field gradients (12 atoms, 864 k-points): 47 s on 4 vCPUs (Intel Xeon).", "Together these used 12 vCPU-minutes."]}}